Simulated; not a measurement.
{"formula": "HfCuAu", "space_group": "P4/mmm", "property": "Mössbauer parameters", "of": {"nucleus": "197Au"}, "method": {"name": "r²SCAN", "program": "dft", "known_error": "Those of linear gold(I) were 11 to 38% too small, and those of square-planar gold(III) up to 1.9 mm/s off, most of all where the measured one is near zero. These runs use the DFT code's usual PAW data, as the ground state did."}, "notes": ["The hyperfine field rests on the calculated magnetic order, leaves out its orbital and dipolar parts, which can be as large, and isn't given as a value. It has hardly been tested at this nucleus, and may be several times off.", "Spin–orbit coupling is left out, which can move the gradients at and beside Hf and Au. In our tests it moved some heavy elements' by next to nothing, and Bi's in Bi₂Se₃ by over half.", "The gradients are those of the magnetic state, whose order, uneven filling of the orbitals or slight distortion can give a site a gradient or an asymmetry that the structure's symmetry forbids.", "The line was fitted to shifts from −1.47 to +2.45 mm/s, so one outside that range may be further off."], "caution": "The crystal's structure or ground state is in some doubt; see the notes after the results.", "structure": {"cell": {"a": 3.404, "c": 8.638}, "sites": [["Hf", "1a", 0, 0, 0], ["Hf", "1d", 0.5, 0.5, 0.5], ["Cu", "2g", 0, 0, 0.3375], ["Au", "2h", 0.5, 0.5, 0.1804]], "relaxed_in": "r²SCAN", "starting_structure": "a calculated one from the Open Quantum Materials Database"}, "values": {"sites": {"Au": {"isomer_shift_mm_per_s": null, "quadrupole_splitting_mm_per_s": 0.28, "Vzz_1e21_V_per_m2": 2.61, "asymmetry": 0, "Vzz_axis": "along c (towards a neighbouring Hf)", "contact_hyperfine_field_T": null}}}, "ground_state": {"method": "r²SCAN", "program": "dft", "energy_above_hull_meV_per_atom": 66, "magnetic_order": "ferrimagnetic", "kind_of_order_is_decided_in_this_method": false}, "notes_on_the_results": {"notes": ["The parameters are for atoms at rest. Velocities are for the γ ray of 77.3 keV. The splitting has the sign of eQVzz, for the ground level's tabulated quadrupole moment Q of +547 mb (Stone, IAEA, INDC(NDS)-0833, 2021).", "At Au the isomer shift comes out as +4.97 mm/s.", "At Au the calculation gives a contact hyperfine field of size 12.0 T.", "By Löwdin's projections in the DFT code, Au's d orbitals hold 9.53 electrons, and dxy + dx²−y² − (dxz + dyz)/2 − dz² is +0.07, with z along the axis of Vzz. These counts move charge from anions to cations, so they compare only between sites with like neighbours, and to about 0.03 electron. A positive imbalance makes Vzz more positive, but uneven p orbitals, which aren't counted, often outweigh it.", "The isomer shift is against a source in Pt, from the density at the nucleus by a straight line that is fitted to the measured shifts of 12 sites. It misses those by nearly a fifth of their range, so the shift isn't given as a value.", "The remaining notes are on the crystal's structure and ground state.", "The magnetic order is undecided, since a rougher run with opposed spins, which are slight within the atomic spheres, ended near or below parallel spins and wasn't followed up. DFT often gives a metal weak moments that the real one lacks, so this one's may not be real."]}, "run_times": {"this_property": ["r²SCAN single point with electric field gradients (6 atoms, 3,888 k-points, spin-polarised): 2.1 min on 16 vCPUs (Intel Xeon).", "r²SCAN single point with electric field gradients on a coarser k-mesh as a check (6 atoms, 1,960 k-points, spin-polarised): 2.9 min on 4 vCPUs (Intel Xeon).", "r²SCAN single point (6 atoms, 800 k-points, spin-polarised): 87 s on 4 vCPUs (AMD EPYC).", "Together these used 52 vCPU-minutes."]}}